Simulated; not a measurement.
{"film": "amorphous Ga–Zn oxide (Ga:Zn = 5:1)", "defect": "one added H", "series": "Added H atoms in amorphous Ga–Zn oxide (Ga:Zn = 5:1), from site to site", "method": "Plane-wave PAW DFT in our DFT code, at the one k-point (¼, ¼, ¼) and at the film's own fixed lattice. r²SCAN found the structures, with the middle of a smooth cutoff at 330 eV in the searches and then at 540 eV. HSE06, DD-PBE0 and HISS are single points at those structures, at 510 eV. DD-PBE0 has 1/ε∞ = 0.309 of exact exchange, by the film's calculated ε∞, and HISS is a double range-separated hybrid. An even number of electrons was relaxed without spin, and then tested for a lower magnetic state in r²SCAN, but in the hybrids only at saddles with a narrow gap. \"HSE06, relaxed\" is no single point, but has each structure converged again in HSE06. At each charge DFT relaxed starting structures about the site, and for a full shell that stayed there a learned potential proposed more. The lowest form at the site was taken, which needn't be the lowest in the cell. Where hops were searched, it then settled, step by step, into any lower minimum that it reaches with its electrons kept, either over less than 0.2 eV or, if that minimum is no hop away, by a way no higher than its lowest hop. Values are for the settled form unless they say otherwise. H was searched throughout one sphere, of radius 3.5 Å about an O, so its forms lie at different places. At +1 it's a hydroxyl. At −1 it was searched as H⁻ on metal, and separately as a hydroxyl beside two electrons that metals trap within 4.2 Å of the H, and a level takes the lower of those in each method unless it says otherwise. That second search mostly began by drawing two metals together as the O between them made way. It had no learned potential, hops or settling, so how fast its form arises is unknown, and charge 0 wasn't started from it. A formation energy has the Fermi level at the conduction edge, counts O from ½O₂ and H from ½H₂ at rest, and has Kumagai and Oba's correction for a charge's images. A level (q/q′) is the Fermi level at which those charges tie. Levels are counted from the same method's conduction edge in the perfect cell, with its atoms at rest, so a negative one is in the gap and a positive one in the band. That edge is at Γ, from a 2×2×2 mesh. Electrons that spread over more than a quarter of the atoms are the band's, and give no value. Atoms' shares and charges, lengths and harmonic wavenumbers are r²SCAN's. A free energy adds the ideal gas and three modes for each atom that comes or goes, and no other change in the film's vibrations or edges. To see whether the glass itself had relaxed, each full shell's form was undone, with any missing O put back in the best of up to 25 holes. A form one hop away wasn't, and may include such a gain. It's the end of one of the lowest few hops, and others may end lower. In, Ga and Zn count as bonded to O within 2.65, 2.35 and 2.5 Å, and to H within 2.45, 2.2 and 2.25. A bond to O is broken or made if it passes that by 0.15 Å on both sides. Coordinates are in Å from the O, the vacant site, the H or the middle of two H.", "film's_making": "The film is modelled by 8 cubic, periodic and stoichiometric cells of 174 atoms, with no surface and no hydrogen of their own. A learned potential cooled each from a melt, at 10 K/ps from 1,900 to 700 K, at no pressure. r²SCAN relaxed the cells to zero pressure, though a cube keeps a shear stress of about 1 GPa, and aged them: it put a vacancy (neutral, and +2) or a proton at each O, or a hydride beside each metal atom, relaxed, undid that and relaxed again, and kept any form that was over 0.04 eV lower with no O–O or metal–metal bond. A wider search can still find lower ones. A sputtered or ALD film isn't made so, and its structure may differ.", "known_errors": "At 34 sites r²SCAN's search was repeated with twice the effort and another seed. Of their 60 forms, 49 kept their energy within 0.05 eV. Seven came out lower, by up to 0.4 eV (about 30% of r²SCAN's gap), and four higher, by up to 0.75. Forms in five compositions were relaxed again in cells eight times as large, in r²SCAN at the lower cutoff and with no new search. Some bare vacancies then gave their electrons to the band, and fell by 0.4 to 1.5 eV (30% of r²SCAN's gap or more), so the small cell can hold forms that a film wouldn't. They were all three neutral ones whose filled level lay within 0.3 eV of the conduction edge, three of 13 from there to 0.7, and seven of nine at +1 within 0.6, but none of 13 deeper forms. With electrons kept at the defect, 39 levels moved by 0.05 eV (root mean square; 4% of that gap), and 81 formation energies by 0.06, but 20 others, in which more than five atoms move over 0.5 Å, by 0.18 (15%). At the same structures, 16 r²SCAN levels differed in VASP by 0.04 eV, and 40 formation energies by 0.07 (root mean squares; 3 and 5% of the gap). From each method's conduction edge, 29 levels lay on average 0.57 eV higher in r²SCAN than in the RPA with G₀W₀'s edge, and 0.40 higher in HSE06 (19 and 14% of G₀W₀'s gap). DD-PBE0's and HISS's differed from the RPA's by 2 and 5% of it (root mean squares), though their gaps are 17% wider. Those tests were made before the hydroxyl was searched at −1. With about twice the starts its energy stayed within 0.05 eV at 17 of 24 sites, fell at six, by up to 0.3 eV (about 25% of r²SCAN's gap), and rose at one, by 0.4. A site then also starts from the whole cell's other minima, which lowered about one in eight, by a median of 0.3 eV and up to 1.2. Others may be missed by as much. In cells eight times as large, 20 forms with two electrons trapped beside one H were relaxed again too. Five of the nine whose filled level lay over r²SCAN's conduction edge or within 0.3 eV of it gave them to the band, but none of 11 deeper ones. With their electrons kept, their levels moved by 0.05 eV (root mean square; 3% of r²SCAN's gap). With the hydroxyl, 13 r²SCAN levels differed in VASP by 0.02 eV (2% of the gap), and 11 lay on average 0.57 eV over the RPA's, HSE06's 0.36 over, DD-PBE0's 0.04 under and HISS's 0.06 over (19, 12, 1 and 2% of G₀W₀'s gap). The correction for images puts its whole charge at the H, which by a model of two point charges lowers its level by about 0.02 eV.", "lab_check": "We found no measured thermodynamic level or formation energy of this defect in an amorphous film, so those and their trends with composition are unchecked. r²SCAN and HSE06 make H a shallow donor in crystalline ZnO, In₂O₃ and β-Ga₂O₃, as H or muonium is observed to be, while DD-PBE0 and HISS put its (+1/−1) level 0.3 eV under β-Ga₂O₃'s conduction edge. In dense amorphous InGaZnO₄ each method makes the lowest H⁺ stabler than the lowest H⁻ up to the conduction edge, in all eight cells, and in HSE06 no neutral atom was stable at any of 58 sites, as measured carriers and muons imply. A hydroxyl beside two trapped electrons, which was searched after that check, is stabler than the cell's lowest H⁺ at the edge in one of them in DD-PBE0 and HISS, and in none in r²SCAN or HSE06. With no bar set, H⁻'s filled level there (at the 50 or so sites where it stood out from the valence band) was on average 27% shallower in HSE06 than a measured state that grows with H but may be OH's, and 3 to 6% deeper in HISS and DD-PBE0. Five of hydrogen's harmonic wavenumbers in crystalline ZnO and In₂O₃ were 5.3% from measured ones in r²SCAN (root mean square, with the stretches' anharmonicity taken out), which just misses our bar of 5%. HSE06's gap of amorphous InGaZnO₄ is 21% under measured ones, and DD-PBE0's and HISS's are 8 to 9% over.", "cell": {"atoms": "Ga60 Zn12 O102", "side_Å": 12.83, "film's_density_g/cm³": 5.2}, "site": "cell 5, site 133, an O that was chosen at random, apart from its cell's others", "cell's_gap_eV": {"r²SCAN": 2.24, "HSE06": 3.39, "DD-PBE0": 4.71, "HISS": 4.43, "HSE06, relaxed": 3.41}, "calculated_static_permittivity_in_the_correction": 11.0, "charges": [{"charge": "+1", "starting_structures": "58, of which 8 went to another place or bonding", "hydrogen_is": "a hydroxyl", "hydrogen": [{"nearest_O_Å": 0.971, "next_O_Å": 2.24, "between_those_O_Å": 2.76, "nearest_O's_metals": "Ga at 2.06 Å (6 O), Zn at 2.07 Å (4 O), Ga at 2.25 Å (5 O)", "Bader_charge_e": 0.57}], "from_the_chosen_site_Å": 2.94, "film's_change": {"furthest_move": "O by 0.64 Å", "move_over_0.5_Å": "3 O", "bonds_broken": "2 Ga–O and 1 Zn–O", "bonds_made": "3 Ga–O"}, "atoms_within_3.5_Å_xyz": "H 0.00 0.00 0.00; O 0.79 0.09 0.55; O -0.39 1.86 -1.20; Ga 1.35 1.84 -0.37; Zn -0.24 1.10 2.04; O -2.00 0.47 1.48; Ga 1.18 -2.05 1.14; O 1.73 0.29 -1.97; O -0.57 -1.97 1.73; O 0.26 -2.50 -1.06; Ga -2.17 -1.32 0.98; Ga 1.72 -1.51 -1.68; O 0.57 2.71 1.17; O -2.67 -1.31 -0.76; Zn 0.05 0.97 -2.91; Zn -1.39 -1.94 -2.05; O 2.59 -1.99 -0.10", "H's_wavenumbers_cm⁻¹": [3662, 944, 801], "formation_energy_eV": {"r²SCAN": 0.01, "HSE06": 0.25, "DD-PBE0": 0.78, "HISS": 0.6, "HSE06, relaxed": 0.3}, "of_which_the_images'_correction_in_r²SCAN_eV": 0.13, "to_add_for_a_free_energy_eV": {"for its H, against 0.05 bar of H₂": {"100 °C": 0.45}}}, {"charge": "0", "searched_without": "any start from the hydroxyl beside trapped electrons, which with one electron may be a form too, and the lowest", "starting_structures": "2, of which 1 trapped their charge elsewhere in the film and 1 gave electrons to the conduction band", "no_form": "r²SCAN found none here, and the hybrids weren't tried."}, {"charge": "−1", "searched_as": "H⁻ on metal", "starting_structures": "45, of which 8 went to another place or bonding and 2 gave electrons to the conduction band", "hydrogen_is": "H on metal", "hydrogen": [{"nearest_O_Å": 2.564, "its_metals": "Ga at 1.55 Å (3 O)", "Bader_charge_e": -0.41}], "from_the_chosen_site_Å": 2.46, "film's_change": {"furthest_move": "Ga by 1.19 Å", "move_over_0.5_Å": "2 Ga", "bonds_broken": "3 Ga–O and 1 Zn–O", "bonds_made": "2 Ga–O"}, "atoms_within_3.5_Å_xyz": "H 0.00 0.00 0.00; Ga 0.20 0.07 -1.53; Ga -1.51 -0.09 1.93; O -0.90 -1.77 1.62; O 2.23 1.05 0.75; O -0.71 1.62 1.91; O -1.54 0.39 -2.09; O 1.64 -2.18 0.69; Ga -0.22 -2.81 0.16; Ga 1.15 1.32 2.25; Ga -2.58 -0.73 -1.00; O 1.65 1.10 -2.13; O 0.90 -1.44 -2.38; O -1.68 -2.30 -0.95; O -2.95 0.13 0.63; O 0.71 -0.24 3.15; Ga 2.38 2.17 -0.79; Ga 1.68 -1.60 2.45", "H's_wavenumbers_cm⁻¹": [1984, 740, 619], "formation_energy_eV": {"r²SCAN": 0.57, "HSE06": 0.35, "DD-PBE0": -0.22, "HISS": -0.14, "HSE06, relaxed": 0.33}, "of_which_the_images'_correction_in_r²SCAN_eV": 0.13, "to_add_for_a_free_energy_eV": {"for its H, against 0.05 bar of H₂": {"100 °C": 0.32}}}, {"charge": "−1", "searched_as": "a hydroxyl beside two trapped electrons", "starting_structures": "83, of which 19 went to another place or bonding, 7 gave electrons to the conduction band and 2 trapped their charge elsewhere in the film", "hydrogen_is": "a hydroxyl", "hydrogen": [{"nearest_O_Å": 0.967, "next_O_Å": 2.47, "between_those_O_Å": 2.69, "nearest_O's_metals": "Ga at 2.02 Å (5 O), Ga at 2.04 Å (5 O)", "Bader_charge_e": 0.56}], "trapped_electrons": {"of_the_highest_filled_level": "Ga with 3 O has 18% (and gains 0.66 e), Ga with 3 O has 17% (and gains 0.51 e)", "closest_of_those_metals": "Ga–Ga at 2.38 Å, against 2.94 in the perfect film"}, "from_the_chosen_site_Å": 3.42, "film's_change": {"furthest_move": "O by 2.61 Å", "move_over_0.5_Å": "2 O, 1 Ga and 1 Zn", "bonds_broken": "3 Ga–O and 2 Zn–O", "bonds_made": "5 Ga–O and 1 Zn–O"}, "atoms_within_3.5_Å_xyz": "H 0.00 0.00 0.00; O 0.07 -0.96 0.13; Ga -0.83 -1.20 1.95; Ga -1.53 -1.73 -0.83; O -0.02 0.45 2.43; O -1.12 2.22 0.23; O -0.82 -0.81 -2.31; O -2.39 -1.13 0.83; Ga 0.99 -0.98 -2.57; Ga -0.61 2.16 2.01; O 2.95 -0.06 0.92; Ga 0.06 3.02 -0.92; O 1.80 2.57 -0.51; O 2.41 0.10 -2.10; Ga 1.90 -0.12 2.57; Ga 3.00 1.03 -0.59", "H's_wavenumbers_cm⁻¹": [3724, 859, 760], "trapped_electrons'_Kohn–Sham_level_eV": {"r²SCAN": -1.23, "HSE06": -2.03, "DD-PBE0": -3.2, "HISS": -2.71, "HSE06, relaxed": -2.11}, "formation_energy_eV": {"r²SCAN": 0.75, "HSE06": 0.48, "DD-PBE0": -0.03, "HISS": 0.18, "HSE06, relaxed": 0.45}, "of_which_the_images'_correction_in_r²SCAN_eV": 0.14, "to_add_for_a_free_energy_eV": {"for its H, against 0.05 bar of H₂": {"100 °C": 0.45}}, "relaxed_at_+1,_in_r²SCAN_at_the_lower_cutoff": {"over_the_form_given_at_+1_eV": 1.86, "film's_furthest_atom_from_its_first_place_Å": 2.37}}], "level_(+1/−1)_from_the_conduction_edge_eV": {"r²SCAN": 0.28, "HSE06": 0.05, "DD-PBE0": -0.5, "HISS": -0.37, "HSE06, relaxed": 0.02}, "that_level_with_each_form_at_−1_eV": {"searched as H⁻ on metal": {"r²SCAN": 0.28, "HSE06": 0.05, "DD-PBE0": -0.5, "HISS": -0.37, "HSE06, relaxed": 0.02}, "searched as a hydroxyl beside two trapped electrons": {"r²SCAN": 0.37, "HSE06": 0.11, "DD-PBE0": -0.41, "HISS": -0.21, "HSE06, relaxed": 0.08}}, "stable_charge_at_the_conduction_edge,_before_any_hop": {"r²SCAN": "+1", "HSE06": "+1", "DD-PBE0": "−1", "HISS": "−1", "HSE06, relaxed": "+1"}, "those_methods_agree_on_it": false, "notes": ["At charge +1, the film doesn't go back once the defect is undone, but in r²SCAN stays 0.10 eV over where it began.", "In the first form at −1, the film doesn't go back once the defect is undone, but in r²SCAN stays 0.06 eV over where it began.", "In the second form at −1, the film doesn't go back once the defect is undone, but in r²SCAN stays 2.34 eV over where it began."], "note_on_the_runs": "A run of rough relaxations has up to four, with the time of all and the steps of the longest.", "run_times": ["rough r²SCAN relaxations of a search, in our DFT code, 55 runs (174 to 175 atoms): 95 to 3,464 s each on 4 vCPUs (AMD EPYC, AMD EPYC 9755, Intel Xeon).", "relaxations with a learned potential, and not DFT, 2 runs (175 atoms): 6 s each on one shared H100.", "r²SCAN relaxation and single point, in our DFT code, 7 runs (174 to 175 atoms): 148 to 503 s each on 8 vCPUs (AMD EPYC, AMD EPYC 9755, Intel Xeon).", "single points in HSE06, DD-PBE0, HISS, with the search for lower states, in our DFT code, 2 runs (175 atoms): 1,100 to 1,672 s each on 16 vCPUs (AMD EPYC 9755, Intel Xeon 6975P-C).", "HSE06 relaxation and single point, in our DFT code, 2 runs (175 atoms): 561 to 1,172 s each on 16 vCPUs (Intel Xeon 6975P-C, Intel Xeon Platinum 8488C).", "r²SCAN force constants by finite differences, in our DFT code, 3 runs (175 atoms): 262 to 690 s each on 8 vCPUs (AMD EPYC, AMD EPYC 9755, Intel Xeon).", "the molecule H₂ in each method, in our DFT code (2 atoms): 41 s on one H200.", "single points in HSE06, DD-PBE0, HISS, with the search for lower states, in our DFT code, 2 runs (174 to 175 atoms): 39 to 49 s each on one H100.", "HSE06 relaxation and single point, in our DFT code, 2 runs (174 to 175 atoms): 24 to 43 s each on one H100.", "single points in r²SCAN, HSE06, DD-PBE0, HISS, with the search for lower states, in our DFT code (174 atoms): 126 s on one H100.", "single points in HSE06, with the search for lower states, in our DFT code (174 atoms): 47 s on one H100."]}